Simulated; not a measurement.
{"formula": "NbSeCl", "space_group": "R3m", "property": "electric field gradients and quadrupole couplings", "method": {"name": "r²SCAN+rVV10", "program": "dft", "known_error": "In our tests on 74 crystals, 83 quadrupole couplings of various elements lay typically 10% from the measured ones, and within 25% four times in five, though small ones can be far off."}, "notes": ["The gradients are for atoms at rest. Vzz is the tensor's principal value of largest size. A coupling is the size of eQVzz/h, for the isotope's tabulated quadrupole moment Q (Stone, IAEA, INDC(NDS)-0833, 2021)."], "caution": "The crystal's structure or ground state is in some doubt; see the notes after the results.", "values": {"sites": {"Nb": {"Vzz_1e21_V_per_m2": -1.49, "asymmetry": 0.0, "isotope": "93Nb", "quadrupole_coupling_size_MHz": 11.6, "highest_NQR_line_MHz": 1.93}, "Se": {"Vzz_1e21_V_per_m2": -9.77, "asymmetry": 0.0}, "Cl": {"Vzz_1e21_V_per_m2": 0.102, "asymmetry": 0.0, "Vzz_axis": "along c", "isotope": "35Cl", "quadrupole_coupling_size_MHz": 0.201, "highest_NQR_line_MHz": 0.1}}}, "structure": {"cell": {"a": 3.338, "c": 19.536}, "sites": [["Nb", "3a", 0, 0, 0], ["Se", "3a", 0, 0, 0.2465], ["Cl", "3a", 0, 0, 0.4177]], "relaxed_in": "r²SCAN+rVV10", "starting_structure": "a calculated one from the Alexandria database"}, "ground_state": {"method": "r²SCAN+rVV10", "program": "dft", "energy_above_hull_meV_per_atom": 21, "magnetic_order": "none"}, "notes_on_the_results": {"notes": ["By Löwdin's projections, Cl's p orbital along the axis of Vzz holds 1.76 electrons, and the two across it 1.75 each on average. These counts move charge from anions to cations, so they compare only between sites with like neighbours, and to about 0.03 electron. In our tests an imbalance of under 0.2 electron followed the gradient poorly.", "The remaining notes are on the crystal's structure and ground state.", "The crystal's relaxation began in space group Cm with 3 atoms in the primitive cell, and ended within 0.03 Å of the higher symmetry of space group R3m.", "At its size, the gap in r²SCAN+rVV10 is typically 20 to 40% too narrow, by our tests, and can be under half the real one."]}, "run_times": {"this_property": ["r²SCAN+rVV10 single point with electric field gradients (3 atoms, 605 k-points): 22 s on 4 vCPUs (Intel Xeon).", "r²SCAN+rVV10 single point (3 atoms, 605 k-points): 27 s on 4 vCPUs (Intel Xeon).", "Together these used 3.3 vCPU-minutes."]}}